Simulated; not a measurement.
{"formula": "La2Ni4SbAs3", "space_group": "P-4m2", "property": "relaxed structure and formation energy", "method": {"name": "r²SCAN", "program": "dft", "known_error": "On compounds other than oxides and halides in our tests, it missed measured formation enthalpies by 0.06 eV per atom and volumes by 1.6% on average. Its competing phases and elements may have used any of our builds. Put on one zero, their energies agreed within 0.13 meV per atom in nine of ten, but about one magnetic run in fifty ended in another state."}, "notes": ["A learned potential took the relaxation's first steps, and DFT finished it. No distortion of lower symmetry was looked for, except any that an order of spins or orbitals brings, so the crystal may be unstable against one.", "The values with spin–orbit coupling rest on a further run, with no atom moved. All the others leave it out.", "The hull is built from a list of measured and predicted phases of these elements, in the same method. Most of those were relaxed by a learned potential and then loosely by DFT, which in a few left the potential's cell as it was.", "In our tests the cohesive energies of 22 transition metals missed by 0.4 eV per atom on average, and a compound carries its elements' errors in proportion.", "The states at the Fermi level are averaged over about 0.1 eV.", "A label such as Ni1 counts that element's sites, in the structure's order.", "Our list of phases has no other structure of this formula, so none was compared."], "structure": {"cell": {"a": 4.299, "c": 9.644}, "sites": [["La", "2g", 0, 0.5, 0.2343], ["Ni", "1a", 0, 0, 0], ["Ni", "1b", 0.5, 0.5, 0], ["Ni", "2g", 0, 0.5, 0.6285], ["Sb", "1c", 0.5, 0.5, 0.5], ["As", "1d", 0, 0, 0.5], ["As", "2g", 0, 0.5, 0.8766]], "relaxed_in": "r²SCAN", "before_relaxation": {"source": "a calculated one from the Alexandria database", "space_group": "P-4m2", "cell": {"a": 4.305, "c": 9.772}, "sites": [["La", "2g", 0, 0.5, 0.2348], ["Ni", "1a", 0, 0, 0], ["Ni", "1b", 0.5, 0.5, 0], ["Ni", "2g", 0, 0.5, 0.6311], ["Sb", "1c", 0.5, 0.5, 0.5], ["As", "1d", 0, 0, 0.5], ["As", "2g", 0, 0.5, 0.8758]]}}, "values": {"formation_energy_eV_per_atom": -0.841, "energy_above_hull_meV_per_atom": 49, "cohesive_energy_eV_per_atom": 4.6, "band_gap_eV": 0.0, "states_at_fermi_level_per_eV_per_atom": 0.44, "unenhanced_sommerfeld_coefficient_mJ_per_K2_per_mol_of_atoms": 1.03, "density_g_per_cm3": 8.0, "volume_Å3_per_atom": 17.83, "magnetic_order": "none", "formation_energy_with_spin_orbit_eV_per_atom": -0.84, "band_gap_with_spin_orbit_eV": 0.0, "states_at_fermi_level_with_spin_orbit_per_eV_per_atom": 0.44, "dimensions_of_bonding": 3, "is_polar": false, "nearest_neighbours_Å": {"Ni–As": 2.39, "Ni–Sb": 2.48, "La–Ni": 3.12}, "neighbours": {"La": "8 Ni (4 at 3.12 and 4 at 3.32 Å), 7 As (4 at 3.22, 2 at 3.34 and 1 at 3.45 Å) and 2 Sb at 3.34 Å", "Ni1 and Ni2": "4 As at 2.46 Å, 4 Ni at 3.04 Å and 4 La at 3.12 Å [NiAs₄ tetrahedron, angles 104 to 122°]", "Ni3": "3 As (1 at 2.39 and 2 at 2.48 Å), 2 Sb at 2.48 Å and 4 La at 3.32 Å", "Sb": "4 Ni at 2.48 Å, 4 As at 3.04 Å and 4 La at 3.34 Å", "As1": "4 Ni at 2.48 Å, 4 Sb at 3.04 Å and 4 La at 3.34 Å", "As2": "5 Ni (1 at 2.39 and 4 at 2.46 Å) and 5 La (4 at 3.22 and 1 at 3.45 Å)"}, "lowest_mixture_of_other_formulas": [{"formula": "LaNi5As3", "space_group": "Cmcm", "share_of_atoms": 0.45, "formation_energy_eV_per_atom": -0.63, "structure_is_by_analogy": true}, {"formula": "LaNi2SbAs", "space_group": "P4/nmm", "share_of_atoms": 0.25, "formation_energy_eV_per_atom": -0.852, "structure_is_from": "OQMD"}, {"formula": "LaAs", "space_group": "Fm-3m", "share_of_atoms": 0.2, "formation_energy_eV_per_atom": -1.838, "structure_is_from": "the Materials Project"}, {"formula": "NiSb", "space_group": "P6_3/mmc", "share_of_atoms": 0.1, "formation_energy_eV_per_atom": -0.255, "structure_is_from": "the Materials Project"}], "energy_above_that_mixture_meV_per_atom": 49}, "notes_on_the_results": {"notes": ["Through its 7 As, La shares faces with 2 La and 4 Ni, edges with 6 La, 5 Ni and 2 Sb, and corners with 8 La, 11 Ni and 4 Sb. Through their 4 As, Ni1 and Ni2 each share faces with 4 La, edges with 4 Ni, and corners with 8 La and 8 Ni (Ni–As–Ni 119 to 122°). Through its 3 As, Ni3 shares edges with 5 La and 2 Sb, and corners with 3 La, 10 Ni (Ni–As–Ni 104 to 120°) and 4 Sb. Through its 4 As, Sb shares edges with 4 La, 4 Ni and 4 Sb, and corners with 8 La, 8 Ni and 4 Sb (Sb–As–Sb 180°).", "The formation energy is relative to double hcp La, ferromagnetic fcc Ni, rhombohedral Sb and black As (not its usual form).", "The LaNi₅As₃ in the mixture lies 20 meV per atom below a measured form, which is in space group Pnma (COD 7222508).", "No lower state came from starting with parallel or opposed spins."]}, "run_times": {"relaxation_and_ground_state": ["The learned potential PET-OMat, first guess at the structure, which DFT may not use (10 atoms): 10 s on 4 vCPUs (AMD EPYC).", "r²SCAN single point, 12 runs (10 atoms): from 12 s (196 k-points, light settings) to 31 s (192 k-points, spin-polarised, light settings) on 4 vCPUs (AMD EPYC), summing to 4.6 min.", "r²SCAN single point, 2 runs (20 atoms, spin-polarised, light settings): 13 s (98 k-points) and 37 s (128 k-points) on 16 vCPUs (AMD EPYC).", "r²SCAN relaxation (10 atoms, 216 k-points, 5 steps): 29 s on 4 vCPUs (AMD EPYC).", "r²SCAN relaxation (10 atoms, 486 k-points, 5 steps): 17 s on 16 vCPUs (AMD EPYC).", "r²SCAN single point with band energies (10 atoms, 256 k-points, bands at 126 k-points): 12 s on 16 vCPUs (AMD EPYC).", "r²SCAN single point with density of states (10 atoms, 147 k-points, 1,176-point k-mesh for the density of states): 30 s on 4 vCPUs (AMD EPYC).", "r²SCAN+SOC single point with density of states (10 atoms, 147 k-points, 1,176-point k-mesh for the density of states): 37 s on 16 vCPUs (AMD EPYC).", "Together these used 54 vCPU-minutes."]}}